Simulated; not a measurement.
{"formula": "ZnGeF4", "space_group": "C2/c", "property": "effective masses", "method": {"name": "r²SCAN+rVV10 without spin–orbit coupling or phonons, as the bare bands' conductivity masses, averaged over each edge's carriers at 300 K", "program": "The DFT code and BoltzTraP2 26.3.1", "known_error": "In our tests against HSE06 with spin–orbit coupling, r²SCAN's mean masses were 8% off for the electrons of 12 semiconductors and 13% off for the holes of nine, which were mostly too light."}, "notes": ["A carrier's mass is the harmonic mean over directions.", "The distance to the next band is the least at one k-point, among the states within 0.1 eV of the edge.", "Coordinates of k are in the reciprocal axes of the conventional cell.", "The remaining notes are on the crystal's structure and ground state.", "The gap of a halide in r²SCAN+rVV10 is typically 25 to 35% too narrow, by our tests."], "structure": {"cell": {"a": 6.722, "b": 13.923, "c": 4.52, "beta": 129.4}, "sites": [["Zn", "4e", 0, 0.1885, 0.25], ["Ge", "4e", 0, 0.5921, 0.25], ["F", "8f", 0.1464, 0.3041, 0.6452], ["F", "8f", 0.181, 0.1085, 0.6918]], "relaxed_in": "r²SCAN+rVV10", "starting_structure": "a calculated one from the Alexandria database"}, "values": {"electron_mass_mₑ": 0.65, "electron_masses_by_direction_mₑ": {"at 2° from c": 0.49, "along b": 0.62, "at 2° from the normal to the bc plane": 1.0}, "electron_mass_within_layers_mₑ": 0.67, "electron_density_of_states_mass_mₑ": 1.1, "effective_density_of_conduction_states_at_300_K_per_cm3": 2.7e+19, "conduction_bottom_at": "near k = (0.26, 1, −0.29)", "distance_to_the_next_conduction_band_eV": 1.15, "hole_mass_mₑ": 1.0, "hole_masses_by_direction_mₑ": {"normal to the ab plane": 0.58, "along b": 1.4, "along a": 2.2}, "hole_mass_within_layers_mₑ": 0.92, "hole_density_of_states_mass_mₑ": 1.8, "effective_density_of_valence_states_at_300_K_per_cm3": 6.2e+19, "valence_top_at": "near k = (0.28, 0, 0.1)", "distance_to_the_next_valence_band_eV": 1.36}, "ground_state": {"method": "r²SCAN+rVV10", "program": "dft", "energy_above_hull_meV_per_atom": 136, "magnetic_order": "none"}, "run_times": {"this_property": ["r²SCAN+rVV10 single point with band energies, 5 runs (12 atoms, 60 k-points): from 6 s (bands at 103 k-points) to 13 s (bands at 320 k-points) on 16 vCPUs (AMD EPYC), summing to 50 s.", "r²SCAN+rVV10 single point with band energies (12 atoms, 60 k-points, bands at 1 k-point): 7 s on 4 vCPUs (AMD EPYC).", "BoltzTraP2, band interpolation and Boltzmann transport (12 atoms, 2 bands, 601 irreducible k-points): 11 s on 4 vCPUs (AMD EPYC).", "Together these used 15 vCPU-minutes."]}}